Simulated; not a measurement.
{"formula": "Ag2SeO3", "space_group": "P2_1/c", "property": "point defect", "of": {"defect": "Ag vacancy", "site": ["Ag", "4e", 0.2217, 0.7492, 0.0965]}, "method": {"name": "r²SCAN supercell at one k-point, searched from several starting structures in PBEsol, corrected for its size, and set against HSE06's band edges", "program": "VASP 6.6.1, with our DFT code for the band edges and the permittivity, and pydefect 0.10.1 for the correction", "known_error": "This sort of defect wasn't checked systematically, but donors' levels deeper than 0.1 eV were 0.4 eV from measured ones on average, and anion vacancies' 0.6 eV, and localised holes were up to 0.8 eV too deep; formation energies were 0.5 eV off for Schottky and Frenkel pairs, nearly all in halides, and a like calculation of neutral oxygen vacancies was 0.8 eV off."}, "notes": ["Charges from +1 to −1 were calculated, in a supercell of 96 atoms whose images lie 11.9 Å apart. There, at one mean-value k-point, away from Γ, VASP relaxed twelve defect structures with PBEsol, and then, with r²SCAN, the best at each charge that the defect held. A relaxation stops, often at its first step in the second functional, once it is predicted to gain under 4 meV more in the first or 8 meV in the second, and that gain is counted. One that runs out of steps may have up to 50 meV left. The size correction (after Kumagai and Oba) uses a static permittivity of 8.4 to 11.7 by axis. Of two sites it is on the one that is lowest at a charge of −1, by 0.08 eV in PBEsol. Its other charges were started only there, and on another site its levels may differ.", "The remaining notes are on the crystal's structure and ground state.", "r²SCAN puts Cu's and Ag's filled d levels too high, so such a compound's gap is typically 0.8 to 1.5 eV too narrow, and can close."], "caution": "Some of these results are doubtful; see the notes after them.", "structure": {"cell": {"a": 4.821, "b": 10.358, "c": 6.986, "beta": 89.7}, "sites": [["Ag", "4e", 0.2293, 0.0848, 0.1271], ["Ag", "4e", 0.2217, 0.7492, 0.0965], ["Se", "4e", 0.2515, 0.0924, 0.6578], ["O", "4e", 0.1034, 0.6064, 0.8557], ["O", "4e", 0.2739, 0.5347, 0.313], ["O", "4e", 0.3124, 0.2186, 0.812]], "relaxed_in": "r²SCAN", "starting_structure": "a calculated one from the Materials Project"}, "values": {"host_band_gap_eV": 3.35, "stable_charges": [0, -1], "further_charges_may_be_stable": true, "transition_levels": [{"charges": "0/-1", "above_valence_band_eV": 0.84, "below_conduction_band_eV": 2.51, "kind": "hole localised at the defect"}], "formation_energy_with_fermi_level_at_valence_band_top_eV": {"0": 1.02, "-1": 1.86}, "formation_energy_with_fermi_level_in_mid_gap_eV": 0.19, "growth_for_these_energies": {"chemical_potentials_from_elements_at_0_K_eV": {"Ag": -0.13}, "in_equilibrium_with": ["solid SeO₂ from the Materials Project", "solid Ag₂Se from the Materials Project"]}, "opposite_growth": {"chemical_potentials_from_elements_at_0_K_eV": {"Ag": 0.0}, "in_equilibrium_with": ["elemental Ag", "solid Ag₂Se from the Materials Project"], "adds_to_formation_energy_eV": 0.13}, "unpaired_electrons": {"0": 1, "-1": 0}, "capture_of_a_carrier": {"charge_before": 0, "captures": "electron", "zero_phonon_line_eV": 2.51, "relaxation_energy_eV": 0.68, "mean_phonon_energy_meV": 44, "huang_rhys_factor": 15.4, "classical_barrier_to_nonradiative_capture_eV": 1.23, "emission_peak_if_radiative_eV": 1.83, "emission_width_at_300_K_eV": 0.49}}, "ground_state": {"method": "r²SCAN", "program": "our DFT code", "energy_above_hull_meV_per_atom": 0, "magnetic_order": "none"}, "notes_on_the_results": {"notes": ["Aligned by the mean electrostatic potential, HSE06's valence-band top lies 0.82 eV below r²SCAN's, and its conduction-band bottom 0.35 eV above r²SCAN's, whose gap is 2.18 eV with the supercell's settings. Unless it is said below, a deep level stays put while those edges move, so its depth changes by that edge's shift.", "At the level (0/−1) the hole is localised on a single Ag (one with 5 O neighbours). Its energy is taken from the orbital that it empties, in the distorted cell with that orbital filled, since r²SCAN would spread it out, and moves with the valence-band top from r²SCAN to HSE06. It isn't known whether the defect can turn positive, since no starting structure put a second hole into the first one's distortion.", "At a charge of −1, its 5 nearest O (at first 2.31 to 2.70 Å away) move by up to 0.3 Å outwards. At a charge of 0 the defect has the localised hole. 59% of its orbital is on one Ag, with 7% on one O nearby. The Ag's 5 bonds to O, of 2.38 to 2.63 Å, change by between −0.26 and +0.03 Å.", "By these energies the crystal can't form from O₂ at 1000 K and 1 bar (−1.10 eV for O), so the growth that needs the least of that gas is taken, whether or not it is the best.", "At a charge of 0 the defect can capture an electron from the conduction-band bottom, which frees 2.51 eV. The atoms then move, by 5.1 amu^½ Å in mass-weighted distance, and give 0.68 eV to phonons, so the emission peaks at 1.83 eV. Of that relaxation, 0.21 eV is the correction for the cell's size, mostly for the ions' polarisation beyond it. The motion and its forces are only those within the cell. By the forces that set off that motion, the phonons' mean energy is 44 meV, and so the Huang–Rhys factor is 15. That makes the band 0.41 eV wide at half its height in the cold, and 0.49 eV at 300 K. The two states' parabolas cross 1.2 eV up, which is the classical barrier to capture without light. Any error in HSE06's gap passes into these energies. Stiff modes rule the phonons' mean energy, so the Huang–Rhys factor is a lower bound. In our tests in GaN, this method's emission peaks were 0.15 to 0.9 eV too low.", "By this method a hole also traps itself in the perfect crystal, by 0.44 eV, so no more than the rest of its depth binds it to the defect.", "With the Fermi level at the valence-band top, the formation energy is 2.44 eV at a charge of +1. By these runs that charge is never stable, and in a larger cell the defect may not keep it.", "With the Fermi level less than 1.49 eV below the conduction-band bottom its energy is below zero, so it would form until it had pushed the Fermi level back.", "HSE06 often makes so wide a gap too narrow, by a few tenths of an eV or, in the widest, by over 2 eV, so levels may lie further from one edge or both than is given, and one just inside the true gap may be missed. The edges' error also passes into the formation energies of charged states, and of those with a shallow or localised carrier."]}, "run_times": {"this_property": ["Our DFT code, r²SCAN single point (24 atoms, 36 k-points): 17 s on 4 vCPUs (AMD EPYC).", "Our DFT code, HSE06 single point with band energies (24 atoms, 45 k-points, bands at 3 k-points): 5.8 min on 16 vCPUs (AMD EPYC).", "Our DFT code, r²SCAN single point with band energies (24 atoms, 72 k-points, bands at 4 k-points): 13 s on 16 vCPUs (AMD EPYC).", "Our DFT code, r²SCAN DFPT Γ-point phonons, permittivity and Born charges with their ground state (24 atoms, 48 k-points, further k-points of its own for the field's response): 2.4 min on 16 vCPUs (AMD EPYC).", "pydefect, finite-size charge corrections, 19 runs: 2 to 4 s each on 4 vCPUs, summing to 55 s.", "Its runs, timed or not, include those on the perfect crystal, and any on an element, but not those behind its hull of competing phases."]}}